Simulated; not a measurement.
{"formula": "GaNbO4", "space_group": "I-4", "property": "band gap under pressure", "method": {"name": "r²SCAN+rVV10, from cells of slightly less and more volume with the shape and atoms relaxed, at 0 K", "program": "dft", "known_error": "In our tests of r²SCAN on nine mostly stiff crystals without moments, the gap's dE/d ln V was on average 1.0 eV from the measured one and its dE/dP 7 meV per GPa, though a soft crystal's error per GPa can be many times that."}, "notes": ["The remaining notes are on the crystal's structure and ground state.", "In a wide-gap oxide of Ti, V, Nb, Ta, Mo or W, the gap in r²SCAN+rVV10 is typically 0 to 15% below the measured edge of absorption, by our tests."], "caution": "Some of these results are doubtful; see the notes after them.", "structure": {"cell": {"a": 5.783, "c": 8.394}, "sites": [["Ga", "2a", 0, 0, 0], ["Nb", "2c", 0, 0.5, 0.25], ["O", "8g", 0.0657, 0.2484, 0.1245]], "relaxed_in": "r²SCAN+rVV10", "starting_structure": "a calculated one from the Alexandria database"}, "values": {"gap_slope_with_pressure_meV_per_GPa": 84.9, "gap_slope_with_log_volume_eV": -0.42, "least_direct_gap_slope_with_log_volume_eV": -0.42, "hydrostatic_bulk_modulus_GPa": 4.9}, "ground_state": {"method": "r²SCAN+rVV10", "program": "dft", "energy_above_hull_meV_per_atom": 209, "band_gap_eV": 5.5, "magnetic_order": "none"}, "notes_on_the_results": {"notes": ["With 0.5% less and more volume (steps of 0.005 in ln V), and the shape and atoms relaxed, the pressure changes by +0.024 and −0.025 GPa, which is a bulk modulus of 4.9 GPa. Each 1% of volume changes a by 0.46% and c by 0.07%.", "The r²SCAN+rVV10 gap changes by +2.1 meV when squeezed and by −2.1 meV when stretched, so dE/d ln V is −0.42 eV and dE/dP is 84.9 meV per GPa.", "The gap stays direct, so the least direct gap has nearly the same slope.", "The usual steps of 2%, with a looser tolerance on the forces, were set aside, since their pressures changed unevenly. That may be the crystal's own response, in which case these results hold only for small changes of volume, or it may be numerical, as where a run ends in a higher electronic state.", "A slope of under 1 eV in the volume is within the method's error, so even its sign is unsure.", "The three cells that give the values were all relaxed in the DFT code. The run times, inputs and messages also cover those of the larger steps.", "The remaining notes are on the crystal's structure and ground state.", "The crystal lies 209 meV per atom above another structure of this formula, one built by analogy with a form of InNbO₄, in space group P2/c.", "Another structure of this formula, one from the Materials Project in space group C2/m, lies 188 meV per atom below the crystal."]}, "run_times": {"this_property": ["r²SCAN+rVV10 relaxation in a fixed cell, 5 runs (6 atoms, 300 k-points): from 8 s (2 steps) to 12 s (5 steps) on 16 vCPUs (AMD EPYC), summing to 47 s.", "r²SCAN+rVV10 single point with band energies, 3 runs (6 atoms, 4×4×4 k-mesh, bands at 44 k-points): 8 to 9 s each on 4 vCPUs (AMD EPYC), summing to 26 s.", "r²SCAN+rVV10 relaxation in a fixed cell, 3 runs (6 atoms, 300 k-points): from 26 s (3 steps) to 32 s (4 steps) on 4 vCPUs (Intel Xeon), summing to 90 s.", "r²SCAN+rVV10 single point with band energies, 3 runs (6 atoms, 4×4×4 k-mesh, bands at 44 k-points): 11 to 21 s each on 4 vCPUs (Intel Xeon), summing to 43 s.", "Together these used 23 vCPU-minutes."]}}